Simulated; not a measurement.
{"formula": "Ba3Hf2S7", "space_group": "Cmmm", "property": "orbital make-up of the electronic states", "method": {"name": "r²SCAN+rVV10, with Löwdin's projections of the states", "program": "our DFT code", "known_error": "In our tests on 61 crystals, our DFT code and VASP agreed within 0.05 eV on a centre and 1 point on a share nine times in ten, but another choice of orbitals often changes a share by 10 to 60% of itself, and typically moves a centre by 0.1 eV, or by 0.3 for an early metal's d and 0.7 for a metal's p."}, "notes": ["Our DFT code projects the states on free atoms' orbitals, made orthogonal by Löwdin's method, and our own script averages over energy, so counts and shares are approximate.", "A shell's centre is the mean energy of the middle 80% of its filled states, over all its element's atoms, and its marks are the means around their 10% and 90% points. Its count includes its share of the bonds, so a formally empty shell has one too.", "Energies are from the valence-band top, and states are counted down to −17 eV. A shell may have gaps between its marks, so its centre is a mean and needn't be a level. Weight in a distant band can pull a mark far out, and the centre too.", "The shares of the highest filled and the lowest empty state are means over any states that are degenerate with them. Those within 0.3 eV can differ, since a flatter band nearby can outweigh that state.", "The rest of the states lies in shells that aren't named, such as most elements' outer s, or in no orbital, as between the atoms. Most metals' empty p shells aren't projected on, so their neighbours' counts and shares take in part of that weight.", "The empty d shell of Ba is projected on for the shares, and not for the counts.", "The d shell of Ba is wide enough to take in part of the neighbours' states, so its weight in the filled states can be too high.", "These states are calculated without spin–orbit coupling, which would split Ba 5p and Hf 5d."], "caution": "The crystal's structure or ground state is in some doubt; see the notes after the results.", "values": {"filled_shells": {"Ba 5p": {"electrons_per_atom": 6.0, "centre_eV": -12.77, "lower_mark_eV": -13.4, "upper_mark_eV": -11.9}, "Hf 5d": {"electrons_per_atom": 2.8, "centre_eV": null, "lower_mark_eV": null, "upper_mark_eV": -1.6}, "S 3p": {"electrons_per_atom": 5.0, "centre_eV": -2.17, "lower_mark_eV": -4.1, "upper_mark_eV": -0.5}}, "shares_within_0.3_eV_of_the_valence_band_top_percent": {"S 3p": 92, "Ba 5d": 4, "Hf 5d": 1, "the rest": 2}, "shares_within_0.3_eV_of_the_conduction_band_bottom_percent": {"Hf 5d": 82, "Ba 5d": 9, "S 3p": 4, "the rest": 5}, "shares_of_the_highest_filled_state_percent": {"S 3p": 94, "Ba 5d": 5, "the rest": 2}, "shares_of_the_lowest_empty_state_percent": {"Hf 5d": 85, "Ba 5d": 11, "the rest": 5}}, "structure": {"cell": {"a": 5.012, "b": 25.292, "c": 4.871}, "sites": [["Ba", "2a", 0, 0, 0], ["Ba", "4i", 0, 0.1821, 0], ["Hf", "4j", 0, 0.3982, 0.5], ["S", "2c", 0.5, 0, 0.5], ["S", "4i", 0, 0.4015, 0], ["S", "4j", 0, 0.0959, 0.5], ["S", "4j", 0, 0.3001, 0.5]], "relaxed_in": "r²SCAN+rVV10", "starting_structure": "a calculated one from the Alexandria database"}, "ground_state": {"method": "r²SCAN+rVV10", "program": "our DFT code", "energy_above_hull_meV_per_atom": 75, "magnetic_order": "none"}, "notes_on_the_results": {"notes": ["Part of Hf 5d lies far down, among the s bands, which pull its lower mark down to −12.0 eV, and can pull its centre too, which comes out at −4.11 eV, so neither is given as a value.", "The highest energy at which Ba 5p holds most of the states is −12.41 eV, with no empty range between that and the next filled states.", "The remaining notes are on the crystal's structure and ground state.", "Another structure of this formula, one built by analogy with a form of Ba₃Zr₂S₇, in space group I4/mmm, lies 70 meV per atom below the crystal.", "At its size, the gap in r²SCAN+rVV10 is typically 20 to 40% too narrow, by our tests, and can be under half the real one."]}, "run_times": {"this_property": ["Our DFT code, r²SCAN+rVV10 single point with density of states, 2 runs (12 atoms, 6×6×6 k-mesh, 1,452-point k-mesh for the density of states): 49 to 50 s each on 16 vCPUs (AMD EPYC).", "Of these, the runs added for the analysis of the shells (methods run: r²SCAN+rVV10) used 13 vCPU-minutes.", "Of these, the runs added for the analysis of the band edges (methods run: r²SCAN+rVV10) used 13 vCPU-minutes.", "A calculation may also rest on runs that weren't added for it."]}}